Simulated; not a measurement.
{"series": "Conductors on both sides of about 12 Si atoms per nm²", "what_changes": "the conductor", "about": "These values are gathered from the members' own records, and the series may have further members that aren't given here. A pair of members is compared in the methods that have both. The methods disagree on it if two put it in opposite orders, each by more than any stated margin, and it's otherwise too close to tell if one is within that margin. Signs are counted likewise. A percentage is null where the mean size is within the margin. Agreement between methods doesn't show that they're right.", "quantities": [{"quantity": "the specific resistance at 300 K, in fΩ m²", "methods_and_checks": ["Landauer transmission at zero bias between perfect leads, by plane-wave DFT, with every method on one structure. The value is 1/G − (1/G₁ + 1/G₂)/2, where G₁ and G₂ are the ballistic conductances of the two leads alone. A join with foreign atoms is in the lowest form that was found with the conductors' faces free to rearrange, and not as a process would leave it. Leads of one conductor are aligned or twinned, so their clean join has no ordinary grain boundary and little or no resistance, whereas two conductors' has its own. Its values can differ twofold between nearly tied forms, or between repeats. This method missed its lab check. On sharp joins of 27 pairs of elemental metals, the main method differed from the resistances measured in cold, mostly sputtered multilayers by a factor of 1.8 on average, with 16 too high, and several off by over threefold. A magnet counted by a quarter of the sum of its two spins' resistances. Without the 4 pairs that mix most in those samples the mean factor was 1.6. Where two pairs' measurements differ by over 75%, it ordered them rightly 83% of the time. Through a layer of h-BN it was many orders of magnitude under the one measurement, whose transferred sheet may not have been in clean contact. We found no usable measurement for a conducting liner, a residue or a compound's join."], "members": [{"member": "Cu(111)", "note": "It has 12.0 per nm². From the bottom up, the repeat's layers of atoms around the Si are 12 Cu / 12 Cu / 9 Cu + 3 Si / 10 Cu + 2 Si / 9 Cu + 3 Si / 12 Cu / 12 Cu, with 2.1, 2.1, 2.1, 2.1, 2.1 and 2.1 Å between their mean heights. The plane there that the fewest bonds between the leads' atoms cross has 58% as many as in the lower crystal, counting a bond as fading from 2.6 to 2.91 Å. Other forms, in r²SCAN: 0.411 (0.01 J/m² higher) and 0.411 (0.04 J/m² higher).", "r²SCAN": 0.41, "PBEsol": 0.388, "LAK": 0.439}, {"member": "Ir(111)", "note": "It has 12.1 per nm². From the bottom up, the repeat's layers of atoms around the Si are 9 Ir / 9 Ir / 6 Si / 8 Ir + 1 Si / 9 Ir / 9 Ir, with 2.3, 1.9, 1.9, 2.3 and 2.2 Å between their mean heights. One plane there is crossed by no bond of under 3.13 Å between the leads' atoms. Other forms, in r²SCAN: 1.82 (0.04 J/m² higher) and 0.705 (0.06 J/m² higher).", "r²SCAN": 0.99, "PBEsol": 0.967, "LAK": 1.05, "PBEsol+SOC": 1.01}, {"member": "Mo(110)", "note": "It has 12.5 per nm². From the bottom up, the repeat's layers of atoms around the Si are 8 Mo / 6 Mo + 2 Si / 5 Mo + 3 Si / 6 Mo + 2 Si / 8 Mo, with 2.2, 2.1, 2.1 and 2.2 Å between their mean heights. The plane there that the fewest bonds between the leads' atoms cross has 48% as many as in the lower crystal, counting a bond as fading from 2.81 to 3.14 Å. Other forms, in r²SCAN: 2.03 (0.06 J/m² higher) and 1.61 (0.07 J/m² higher).", "r²SCAN": 1.52, "PBEsol": 1.4, "LAK": 1.67}, {"member": "Rh(111)", "note": "It has 12.4 per nm². From the bottom up, the repeat's layers of atoms around the Si are 9 Rh / 9 Rh / 6 Rh + 4 Si (over 0.8 Å) / 1 Rh / 6 Rh + 3 Si / 9 Rh / 9 Rh, with 2.2, 2.2, 1.5, 0.9, 2.1 and 2.2 Å between their mean heights. The plane there that the fewest bonds between the leads' atoms cross has 42% as many as in the lower crystal, counting a bond as fading from 2.77 to 3.09 Å. Other forms, in r²SCAN: 0.552 (0.04 J/m² higher) and 0.602 (0.05 J/m² higher).", "r²SCAN": 0.706, "PBEsol": 0.702, "LAK": 0.708}, {"member": "Ru(0001)", "note": "It has 12.3 per nm². From the bottom up, the repeat's layers of atoms around the Si are 9 Ru / 9 Ru / 6 Si + 3 Ru / 8 Ru + 1 Si / 9 Ru / 9 Ru, with 2.1, 2.0, 2.1, 2.1 and 2.1 Å between their mean heights. The plane there that the fewest bonds between the leads' atoms cross has 19% as many as in the lower crystal, counting a bond as fading from 2.72 to 3.04 Å. Other forms, in r²SCAN: 1.09 (0.11 J/m² higher) and 1.19 (0.13 J/m² higher).", "r²SCAN": 1.26, "PBEsol": 1.23, "LAK": 1.28}, {"member": "W(110)", "note": "It has 12.3 per nm². From the bottom up, the repeat's layers of atoms around the Si are 8 W / 6 Si + 2 W / 7 W + 1 Si / 8 W, with 2.1, 2.1 and 2.2 Å between their mean heights. Those foreign atoms have 2 bonds to each other. The plane there that the fewest bonds between the leads' atoms cross has 30% as many as in the lower crystal, counting a bond as fading from 2.83 to 3.16 Å. Other forms, in r²SCAN: 2.06 (0.02 J/m² higher) and 1.75 (0.07 J/m² higher).", "r²SCAN": 1.76, "PBEsol": 1.63, "LAK": 1.93, "PBEsol+SOC": 1.9}], "agreement": {"margin": 0.02, "all methods": {"on_each_member's_sign": {"agree": 6, "disagree": 0}, "on_each_pair's_order": {"agree": 15, "disagree": 0}}, "PBEsol against r²SCAN": {"on_each_member's_sign": {"agree": 6, "disagree": 0}, "on_each_pair's_order": {"agree": 15, "disagree": 0}, "mean_difference": -0.0548, "mean_absolute_difference_as_percent_of_the_mean_size": 5.0, "mean_absolute_difference_in_changes_between_members_as_percent_of_their_mean_size": 9.8}, "LAK against r²SCAN": {"on_each_member's_sign": {"agree": 6, "disagree": 0}, "on_each_pair's_order": {"agree": 15, "disagree": 0}, "mean_difference": 0.0718, "mean_absolute_difference_as_percent_of_the_mean_size": 6.5, "mean_absolute_difference_in_changes_between_members_as_percent_of_their_mean_size": 13.3}, "PBEsol+SOC against r²SCAN": {"on_each_member's_sign": {"agree": 2, "disagree": 0}, "on_each_pair's_order": {"agree": 1, "disagree": 0}, "mean_difference": 0.08, "mean_absolute_difference_as_percent_of_the_mean_size": 5.8, "mean_absolute_difference_in_changes_between_members_as_percent_of_their_mean_size": 15.6}}}, {"quantity": "the least work of separation that was found, with the foreign atoms free to take either face, in J/m²", "methods_and_checks": ["Plane-wave DFT, at 0 K, with the other methods as single points. A join with foreign atoms is in the lowest form that was found with the conductors' faces free to rearrange, and not as a process would leave it. Leads of one conductor are aligned or twinned, so their clean join has no ordinary grain boundary and little or no resistance, whereas two conductors' has its own. Its values can differ twofold between nearly tied forms, or between repeats. The work of separation is the least that was found for a cut at the join, with the foreign atoms free to take any place on either face, so a fast crack may need more. The leads' atoms only relax after each such move, though that can rebuild a face. None comes from or goes to the bulk on parting, so the faces keep any vacancies of the join. Works of adhesion missed our lab check, on 12 similar pairs, nearly all with Cu. Clean cells at 0 K differed from the measurements, most of which were made hot, by 99% of their size on average (10 too high)."], "members": [{"member": "Cu(111)", "note": "It has 12.0 per nm². From the bottom up, the repeat's layers of atoms around the Si are 12 Cu / 12 Cu / 9 Cu + 3 Si / 10 Cu + 2 Si / 9 Cu + 3 Si / 12 Cu / 12 Cu, with 2.1, 2.1, 2.1, 2.1, 2.1 and 2.1 Å between their mean heights. The plane there that the fewest bonds between the leads' atoms cross has 58% as many as in the lower crystal, counting a bond as fading from 2.6 to 2.91 Å. On parting, 6 Cu of the leads moved by over 1 Å (up to 2.6), and the work includes whatever that rebuilding gains.", "r²SCAN": 2.28, "PBEsol": 2.53, "RPBE": 1.69}, {"member": "Ir(111)", "note": "It has 12.1 per nm². From the bottom up, the repeat's layers of atoms around the Si are 9 Ir / 9 Ir / 6 Si / 8 Ir + 1 Si / 9 Ir / 9 Ir, with 2.3, 1.9, 1.9, 2.3 and 2.2 Å between their mean heights. One plane there is crossed by no bond of under 3.13 Å between the leads' atoms.", "r²SCAN": 3.71, "PBEsol": 4.04, "RPBE": 2.98}, {"member": "Mo(110)", "note": "It has 12.5 per nm². From the bottom up, the repeat's layers of atoms around the Si are 8 Mo / 6 Mo + 2 Si / 5 Mo + 3 Si / 6 Mo + 2 Si / 8 Mo, with 2.2, 2.1, 2.1 and 2.2 Å between their mean heights. The plane there that the fewest bonds between the leads' atoms cross has 48% as many as in the lower crystal, counting a bond as fading from 2.81 to 3.14 Å. On parting, 6 Mo of the leads moved by over 1 Å (up to 3.3), and the work includes whatever that rebuilding gains.", "r²SCAN": 3.55, "PBEsol": 3.9, "RPBE": 3.04}, {"member": "Rh(111)", "note": "It has 12.4 per nm². From the bottom up, the repeat's layers of atoms around the Si are 9 Rh / 9 Rh / 6 Rh + 4 Si (over 0.8 Å) / 1 Rh / 6 Rh + 3 Si / 9 Rh / 9 Rh, with 2.2, 2.2, 1.5, 0.9, 2.1 and 2.2 Å between their mean heights. The plane there that the fewest bonds between the leads' atoms cross has 42% as many as in the lower crystal, counting a bond as fading from 2.77 to 3.09 Å.", "r²SCAN": 3.6, "PBEsol": 3.92, "RPBE": 2.88}, {"member": "Ru(0001)", "note": "It has 12.3 per nm². From the bottom up, the repeat's layers of atoms around the Si are 9 Ru / 9 Ru / 6 Si + 3 Ru / 8 Ru + 1 Si / 9 Ru / 9 Ru, with 2.1, 2.0, 2.1, 2.1 and 2.1 Å between their mean heights. The plane there that the fewest bonds between the leads' atoms cross has 19% as many as in the lower crystal, counting a bond as fading from 2.72 to 3.04 Å. On parting, 1 Ru of the leads moved by over 1 Å (up to 2.3), and the work includes whatever that rebuilding gains.", "r²SCAN": 4.05, "PBEsol": 4.42, "RPBE": 3.41}, {"member": "W(110)", "note": "It has 12.3 per nm². From the bottom up, the repeat's layers of atoms around the Si are 8 W / 6 Si + 2 W / 7 W + 1 Si / 8 W, with 2.1, 2.1 and 2.2 Å between their mean heights. Those foreign atoms have 2 bonds to each other. The plane there that the fewest bonds between the leads' atoms cross has 30% as many as in the lower crystal, counting a bond as fading from 2.83 to 3.16 Å.", "r²SCAN": 3.73, "PBEsol": 4.19, "RPBE": 3.23}], "agreement": {"margin": 0.05, "all methods": {"on_each_member's_sign": {"agree": 6, "disagree": 0}, "on_each_pair's_order": {"agree": 12, "disagree": 1, "too_close_to_tell": 2}}, "PBEsol against r²SCAN": {"on_each_member's_sign": {"agree": 6, "disagree": 0}, "on_each_pair's_order": {"agree": 13, "disagree": 0, "too_close_to_tell": 2}, "mean_difference": 0.347, "mean_absolute_difference_as_percent_of_the_mean_size": 9.9, "mean_absolute_difference_in_changes_between_members_as_percent_of_their_mean_size": 12.8}, "RPBE against r²SCAN": {"on_each_member's_sign": {"agree": 6, "disagree": 0}, "on_each_pair's_order": {"agree": 12, "disagree": 1, "too_close_to_tell": 2}, "mean_difference": -0.615, "mean_absolute_difference_as_percent_of_the_mean_size": 17.6, "mean_absolute_difference_in_changes_between_members_as_percent_of_their_mean_size": 19.3}}}]}